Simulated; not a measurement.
{"formula": "CaFe2I8", "space_group": "C2/m", "property": "Bader charges", "method": {"name": "r²SCAN+U+rVV10 (U = 2.5 eV on Fe), with Bader's analysis of the density", "program": "our DFT code", "known_error": "In our tests on over 100 crystals, our DFT code's and VASP's mean charges of an element differed by 0.01 e in the median, and by about 0.3 e at most, in perchlorates, where our DFT code's match a calculation with all the electrons."}, "notes": ["Sites are numbered by element in the order of the structure's list, and are given only where an element's atoms differ by 0.05 e or more.", "A Bader charge is not an oxidation state: in a salt it's usually smaller, and in an alloy it also counts how the atoms share the space.", "Our own script averages the atoms' charges, and gives any maximum of the density on a bond between two like atoms of a non-metal or metalloid to those atoms.", "The values leave out spin–orbit coupling.", "The remaining notes are on the crystal's structure and ground state.", "In our tests on five chlorides and bromides, the gap in r²SCAN with a U was up to 1.5 eV too narrow.", "With spin–orbit coupling a gap in r²SCAN+U+rVV10 is usually too narrow, so it needn't be nearer the real one than the gap without.", "r²SCAN+U+rVV10 can choose the wrong magnetic order, or give one to a crystal that really has none."], "caution": "The crystal's structure or ground state is in some doubt; see the notes after the results.", "structure": {"cell": {"a": 14.967, "b": 8.556, "c": 7.015, "beta": 93.49}, "sites": [["Ca", "2a", 0, 0, 0], ["Fe", "4i", 0.1756, 0, 0.6275], ["I", "4i", 0.1777, 0, 0.2609], ["I", "4i", 0.3352, 0, 0.7579], ["I", "8j", 0.0894, 0.2424, 0.7423]], "relaxed_in": "r²SCAN+U+rVV10 (U = 2.5 eV on Fe)", "starting_structure": "a calculated one from the Alexandria database"}, "values": {"mean_charges_e": {"Ca": 1.52, "Fe": 1.14, "I": -0.47}, "charges_of_unlike_sites_e": {"I1": -0.51, "I2": -0.38, "I3": -0.5}, "mean_basin_volumes_Å3": {"Ca": 14.5, "Fe": 14.1, "I": 50.3}}, "ground_state": {"method": "r²SCAN+U+rVV10", "program": "our DFT code", "energy_above_hull_meV_per_atom": 84, "magnetic_order": "antiferromagnetic"}, "notes_on_the_results": {"notes": ["The remaining notes are on the crystal's structure and ground state.", "The crystal's relaxation moved far from the starting structure.", "The ground state's band edges weren't searched for again with spin–orbit coupling, so its gap with that may be too wide."]}, "run_times": {"this_property": ["Our DFT code, r²SCAN+U+rVV10 single point with Bader charges (22 atoms, 48 k-points, spin-polarised): 1.8 min on 16 vCPUs (AMD EPYC)."]}}